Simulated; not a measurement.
{"formula": "Co(SO4)2", "space_group": "P1", "property": "magnetic ordering temperature, exchange couplings and magnons", "method": {"name": "r²SCAN+U (U = 2.3 eV on Co) fit to collinear orders' energies, with a classical Monte Carlo", "program": "The DFT code and UppASD 6.0.2", "known_error": "On oxides and fluorides with a U it was mostly too low, and came within a quarter of the measured ordering temperature for 7 of 9 in our first test but only 1 of 11 in a second, where it gave 0.1 to 2 times the measured one, and it was far too high for a ferromagnetic iodide."}, "notes": ["These values belong to the calculated collinear order, which may well not be the real one, and another order would have others.", "The couplings are from the energies of collinear orders, with the relaxed crystal held. 63 runs were made, in cells of up to 66 atoms. The k-meshes have 24 to 48 points.", "The Curie–Weiss temperature is much rougher than an ordering temperature, and can have the wrong sign where couplings compete.", "With a U the couplings and magnons may still be too strong. Classical spins order too low, which can hide that in the temperature.", "An element's sites are numbered as they come in the structure.", "The remaining notes are on the crystal's structure and ground state.", "In our tests on oxides, the gap in r²SCAN with a U missed measured ones by 0.5 eV on average, and was about as often too wide as too narrow.", "r²SCAN+U can choose the wrong magnetic order, or give one to a crystal that really has none.", "With a U, an order of the d orbitals can distort a crystal far more than it really does."], "caution": "Some of these results are doubtful; see the notes after them.", "values": {"curie_temperature_K": null}, "structure": {"cell": {"a": 8.086, "b": 8.327, "c": 8.793, "alpha": 93.5, "beta": 115.04, "gamma": 118.45}, "sites": [["Co", "1a", 0, 0, 0], ["Co", "1a", 0.0279, 0.5132, 0.5291], ["Co", "1a", 0.4261, 0.7069, 0.1353], ["S", "1a", 0.1956, 0.2997, 0.8107], ["S", "1a", 0.2231, 0.3987, 0.3166], ["S", "1a", 0.5078, 0.8801, 0.8409], ["S", "1a", 0.5097, 0.1258, 0.309], ["S", "1a", 0.9335, 0.8099, 0.3279], ["S", "1a", 0.9432, 0.6147, 0.8356], ["O", "1a", 0.0278, 0.6986, 0.3895], ["O", "1a", 0.0297, 0.9873, 0.471], ["O", "1a", 0.0351, 0.3179, 0.6613], ["O", "1a", 0.0668, 0.3862, 0.371], ["O", "1a", 0.0817, 0.2361, 0.145], ["O", "1a", 0.0843, 0.1084, 0.8245], ["O", "1a", 0.1657, 0.7066, 0.9912], ["O", "1a", 0.3091, 0.5835, 0.2763], ["O", "1a", 0.3108, 0.4478, 0.9809], ["O", "1a", 0.3215, 0.0837, 0.1422], ["O", "1a", 0.3511, 0.3248, 0.751], ["O", "1a", 0.3521, 0.689, 0.6982], ["O", "1a", 0.3955, 0.3888, 0.4488], ["O", "1a", 0.4247, 0.9992, 0.8299], ["O", "1a", 0.4628, 0.0982, 0.4552], ["O", "1a", 0.563, 0.8388, 0.0173], ["O", "1a", 0.5681, 0.9817, 0.299], ["O", "1a", 0.6959, 0.3197, 0.3541], ["O", "1a", 0.704, 0.7073, 0.2923], ["O", "1a", 0.7169, 0.9709, 0.8431], ["O", "1a", 0.7887, 0.4255, 0.8209], ["O", "1a", 0.8767, 0.7531, 0.8482], ["O", "1a", 0.9491, 0.8512, 0.1752], ["O", "1a", 0.9617, 0.6184, 0.6715]], "relaxed_in": "r²SCAN+U (U = 2.3 eV on Co)", "starting_structure": "a calculated one from the Alexandria database"}, "ground_state": {"method": "r²SCAN+U", "program": "dft", "energy_above_hull_meV_per_atom": 139, "magnetic_order": "ferrimagnetic", "kind_of_order_is_decided_in_this_method": false}, "notes_on_the_results": {"notes": ["The fit is too poor for any of the figures below to be given as a value. Such a misfit comes from couplings of more than two spins, from orbitals that are filled differently in different orders, or from longer couplings than could be fitted.", "They are fitted to E = −Σ J e·e over pairs of unit vectors, so a positive J favours parallel spins. There are 7 couplings, out to 5.7 Å, which take in those of longer bonds. Of the couplings, 3 are too small to tell from none, and taken as none. The fit misses the energies by 5.3 meV per spin, where those energies span 27 meV per spin. The spins are Co2 4.6, Co3 4.1 and Co1 4.2 μB, by the orders' net moments.", "The chief couplings in meV, each with the first atom's number of such neighbours and how their spins lie: Co3–Co1 +6.67 (1 at 4.81 Å, opposed), −7.95 (1 at 4.91 Å, opposed); Co2–Co3 +5.81 (1 at 5.67 Å, parallel), −5.65 (1 at 5.70 Å, parallel).", "All of one atom's couplings add up to: Co2 +0.16, Co3 +1.45, Co1 +1.28 meV. In such a sum each counts as positive where it favours this order. In the model, parallel spins lie 0.86 meV per spin above this order, with the structure held.", "Cooled in UppASD, the model ends in a spiral or canted state, 8.2 meV per spin below this order. That gain is 94.4% of the cooled state's energy. In that state the Co3–Co1 pairs at 4.81 Å that are opposed in this order have a mean cosine of +1.00, and the Co2–Co3 pairs at 5.70 Å that are parallel in this order have a mean cosine of −1.00. The gain is under twice what the fit misses its own energies by, so it doesn't show which state is really lower.", "In a classical Monte Carlo (UppASD) the cooled state orders at 22 K, against 72 K in mean field. That state isn't the collinear order that was calculated. In one direction its order has next to no stiffness, since its layers or chains are hardly coupled or since couplings cancel, and a lone layer or chain of such spins never quite orders. So the Monte Carlo's figure is only an estimate: the temperature at which the order spreads across the finite sample that was simulated, or across one of its layers. Whether and where the real crystal orders would depend on its anisotropy and on quantum fluctuations, which are left out. The Curie–Weiss temperature is −2.6 K for these classical spins. In a ferrimagnet the Curie–Weiss temperature describes only the susceptibility far above the transition, and says little about the transition itself.", "With the same couplings, quantum spins that all had one S would have mean-field and Curie–Weiss temperatures (S + 1)/S times as large as these classical ones. But the model's moments differ in size, and if the real spins do too, no such factor holds.", "The remaining notes are on the crystal's structure and ground state.", "The crystal's relaxation began in space group R3 with 33 atoms in the primitive cell, and didn't keep that symmetry."]}, "run_times": {"this_property": ["r²SCAN+U single point, 63 runs (spin-polarised): from 43 s to 2.0 min (both of those: 66 atoms, 24 k-points) on 16 vCPUs (AMD EPYC), summing to 79 min.", "UppASD, classical Heisenberg Monte Carlo temperature scan with the model's ground state (3 spins and 4 couplings per cell, supercells of some thousands of spins): 81 s on 16 vCPUs (AMD EPYC).", "Together these used 22 vCPU-hours."]}}